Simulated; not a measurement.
{"property": "cleavage", "host": "TaN", "host_structure": "WC-type", "plane": "(0 1 -1 2)", "series": ["The cleavage of WC-type TaN", "The cleavage of WC-type crystals on (0 1 -1 2)"], "definition": "The work of separation is the energy to part the crystal at a cut, per unit area, and so is the sum of the two new faces' energies. The rigid one moves the two sides apart with no atom relaxed, and the traction is its slope with the opening. The cut is the one with the lowest relaxed work that was found in the plane's own cell, and the lowest work also counts any wider cell that was searched. Griffith's toughness is the stress intensity at which a sharp mode-I crack on this plane releases the lowest work, by anisotropic elasticity in plane strain. It is given as a range over the directions of the crack's front. It leaves out lattice trapping and plastic flow, so a ductile metal's real toughness is far higher. The z axis is the plane's normal, so a slab's upper face is (0 1 -1 2).", "method": "r²SCAN in VASP 6.6.1 (a patched build), on 26 atoms that are 16.3 Å thick, in a cell of 2.94 × 5.85 Å, with about 12.5 Å of vacuum once they're apart. The learned potential PET-MAD ranked 4 cuts of the plane's own cell, and searched the lowest for other forms, in 120 relaxations from shakes and bursts of heat. It searched 3 doubled cells likewise, for reconstructions and stepped cuts, in 1302 more. r²SCAN then relaxed the starts that are listed, and every value and structure here is DFT's. No atom was added or removed, and a reconstruction of a longer period would be missed. Forms in which N or O pairs as in a molecule were left out, where there was any other. Proposed forms in which a layer peels off were left out, since in a metastable crystal they begin another phase. So were clean faces on which the search's heat or hard shakes had put an atom on another element's site, or sunk one metal below another, which takes diffusion. The slab's middle, with 8 of its atoms, was held as in the crystal. The rest was relaxed on 48 k-points, and the energy is on 128 k-points, with Methfessel–Paxton smearing of 0.2 eV and, where its faces differ, a dipole correction. A relaxation had that only if the slab has a gap and its two vacuum levels differ by over 1 eV. The closed cell has the same points in the plane, and its cut was opened by lengthening its third vector, with fewer points along that as it opens, which can move the curve's tail by up to 3% of the work. All values are from plane waves to 600 eV and the PAW datasets Ta_sv_GW and N_GW_new. Stresses were corrected for the basis's Pulay stress. Moments, parallel on each face, were tried on any d elements among the atoms that lose bonds, and then also on any C or N that loses about three or more. A magnetic state is given if it's over 4 meV lower, so where moments are just setting in, a traction can be too high by a few per cent of the peak. PBEsol, RPBE and r²SCAN+rVV10 repeated the key energies, and the traction at r²SCAN's peak, as single points on its structures, strained to their own lattices, but for r²SCAN+rVV10, which is on r²SCAN's. The other functionals had the starting moments of r²SCAN's magnetic states, and tried no others. Bader's charges are from critic2. Neighbours are listed out to 2.72 Å, or to 1.22 times the nearest one's distance if that is more, and gaps are those on the k-mesh. There is no spin–orbit coupling, zero-point motion or temperature.", "known_errors": "The main method missed its check against published measurements, most of them taken from abstracts or at second hand: Griffith's toughness was off by 64% (1.3 MPa√m) at the median of 12 measured planes of metallic crystals, and too low in 9, as plastic flow adds to the real one, and the order was right in 60% of the pairs whose measurements differ by over 30%. The plane of lowest toughness was one that is seen to cleave most readily in 36 of 47 crystals. In a sample of planes, a finer k-mesh or a thicker slab moved the work by under 1%, but by 3% where a face reconstructs deeply. Single points in a second code, our DFT code, on the same structures gave most works within 2%, and all within about 4%. With dispersion a slab still attracts its images: twice the vacuum raised such functionals' works by up to 0.013 J/m², which is 3% of a layered crystal's. A harder search of the wider cells was then added wherever a wider form competes, except in metallic elements, but such a plane may have a still lower one. The traction is that of the cut of the lowest rigid work, and on the learned potential another cut's peak is over 10% lower in 4% of planes.", "doubts": ["Some of these results are doubtful; see the notes after them."], "rigid_work_of_separation_J_per_m2": {"r2SCAN": 8.81, "PBEsol": 8.91, "RPBE": 7.37, "r2SCAN+rVV10": 9.56}, "relaxed_work_of_separation_J_per_m2": {"r2SCAN": 6.63, "PBEsol": 6.95, "RPBE": 5.42, "r2SCAN+rVV10": 7.4}, "relaxed_work_of_separation_in_a_wider_cell_J_per_m2": {"r2SCAN": 6.45, "PBEsol": 6.72, "RPBE": 5.29, "r2SCAN+rVV10": 7.2}, "agreement_on_the_lowest_work": "The methods span 1.91 J/m², or 30% of their mean size.", "peak_traction_GPa": {"r2SCAN": 72.2, "PBEsol": 71.6, "RPBE": 62.5, "r2SCAN+rVV10": 74.2}, "agreement_on_the_traction": "The methods span 11.7 GPa, or 17% of their mean size.", "opening_at_the_peak_r2SCAN_ang": 0.52, "Griffith_toughness_r2SCAN_MPa_sqrt_m": [2.09, 2.14], "stiffness_along_the_normal_r2SCAN_GPa": 776, "cut": {"bonds_broken_in_the_cell": "6 Ta–N of 2.23 Å", "outermost_atoms": "1 N on the upper face and 1 Ta on the lower", "gap_between_its_atomic_planes_ang": 0.42, "bonds_broken_per_nm2": 35.0, "rigid_work_per_broken_bond_r2SCAN_eV": 1.57}, "perfect_crystal_r2SCAN": {"space_group": "P-6m2 (187)", "conventional_cell_to_which_the_indices_refer": {"a_ang": 2.936, "c_ang": 2.885, "gamma": 120.0}, "atoms": [{"element": "Ta", "neighbours_ang": "6 N at 2.226", "bader_charge_e": 1.63}, {"element": "N", "neighbours_ang": "6 Ta at 2.226", "bader_charge_e": -1.63}]}, "rigid_opening_r2SCAN": {"columns": ["opening_ang", "energy_J_per_m2", "traction_GPa", "largest_moment_muB"], "rows": ["0 | 0.0 | 0.0 | –", "0.15 | 0.331 | 40.6 | –", "0.3 | 1.122 | 62.4 | –", "0.45 | 2.137 | 71.3 | –", "0.52 | 2.64 | 72.2 | –", "0.6 | 3.215 | 71.3 | –", "0.8 | 4.566 | 62.9 | –", "1.05 | 5.936 | 46.7 | –", "1.4 | 7.179 | 24.4 | 0.36", "1.9 | 7.98 | 10.7 | 0.51", "2.6 | 8.474 | 4.32 | 0.45", "3.6 | 8.708 | 1.15 | 0.47", "apart | 8.807 | – | 0.5"]}, "starts_on_the_coarser_mesh_r2SCAN": [{"start": "the rigid cut", "work_J_per_m2": 6.75}, {"start": "the rigid cut", "cut": {"bonds_broken_in_the_cell": "6 Ta–N of 2.23 Å", "outermost_atoms": "1 Ta on the upper face and 1 N on the lower", "gap_between_its_atomic_planes_ang": 0.84}, "work_J_per_m2": 7.34}, {"start": "the potential's lowest", "work_J_per_m2": 7.14}, {"start": "the potential's lowest", "cut": {"bonds_broken_in_the_cell": "6 Ta–N of 2.23 Å", "outermost_atoms": "1 Ta on the upper face and 1 N on the lower", "gap_between_its_atomic_planes_ang": 0.84}, "work_J_per_m2": 6.71}, {"start": "a trial of moments", "work_J_per_m2": 6.63, "ended": "as the one given"}, {"start": "a trial of moments that has some on C or N", "work_J_per_m2": 6.63}, {"start": "a trial of moments", "cut": {"bonds_broken_in_the_cell": "6 Ta–N of 2.23 Å", "outermost_atoms": "1 Ta on the upper face and 1 N on the lower", "gap_between_its_atomic_planes_ang": 0.84}, "work_J_per_m2": 6.71}, {"start": "a trial of moments that has some on C or N", "cut": {"bonds_broken_in_the_cell": "6 Ta–N of 2.23 Å", "outermost_atoms": "1 Ta on the upper face and 1 N on the lower", "gap_between_its_atomic_planes_ang": 0.84}, "work_J_per_m2": 6.71}, {"start": "a shake of the best", "work_J_per_m2": 6.63}, {"start": "the potential's lowest", "cells": 2, "cut": "another, which is stepped", "work_J_per_m2": 6.75}, {"start": "the potential's lowest", "cells": 2, "work_J_per_m2": 6.57}, {"start": "the potential's lowest", "cells": 2, "cut": "another, which is stepped", "work_J_per_m2": 6.69}, {"start": "a trial of moments", "cells": 2, "work_J_per_m2": 6.45, "ended": "as the one given"}, {"start": "a trial of moments that has some on C or N", "cells": 2, "work_J_per_m2": 6.45}, {"start": "the potential's lowest", "cells": 2, "work_J_per_m2": 6.71}], "relaxed_slab_r2SCAN": {"work_function_eV": {"upper_face": 5.43, "lower_face": 4.2}, "moment_muB_per_cell": 0.75, "outermost_atoms_of_the_upper_face": [{"element": "N", "depth_ang": 0.0, "moved_outwards_ang": -0.09, "moved_sideways_ang": 0.59, "neighbours_ang": "2 Ta at 1.917, 1 Ta at 2.335, 1 N at 2.662", "bader_charge_e": -1.39, "moment_muB": 0.0}, {"element": "Ta", "depth_ang": 0.77, "moved_outwards_ang": -0.02, "moved_sideways_ang": 0.1, "neighbours_ang": "2 N at 1.917, 1 N at 2.158, 2 N at 2.280", "bader_charge_e": 2.06, "moment_muB": 0.0}, {"element": "N", "depth_ang": 1.29, "moved_outwards_ang": -0.12, "moved_sideways_ang": 0.01, "neighbours_ang": "3 Ta at 2.131, 1 Ta at 2.158", "bader_charge_e": -1.55, "moment_muB": 0.0}, {"element": "Ta", "depth_ang": 1.89, "moved_outwards_ang": 0.11, "moved_sideways_ang": 0.02, "neighbours_ang": "2 N at 2.129, 2 N at 2.289, 2 N at 2.330", "bader_charge_e": 1.84, "moment_muB": 0.0}], "outermost_atoms_of_the_lower_face": [{"element": "Ta", "depth_ang": 0.0, "moved_outwards_ang": -0.11, "moved_sideways_ang": 0.01, "neighbours_ang": "1 N at 2.119, 2 N at 2.215", "bader_charge_e": 0.97, "moment_muB": 0.46}, {"element": "N", "depth_ang": 0.8, "moved_outwards_ang": -0.07, "moved_sideways_ang": 0.01, "neighbours_ang": "2 Ta at 2.174, 3 Ta at 2.211", "bader_charge_e": -1.62, "moment_muB": 0.01}, {"element": "Ta", "depth_ang": 1.1, "moved_outwards_ang": 0.04, "moved_sideways_ang": 0.01, "neighbours_ang": "1 N at 2.205, 3 N at 2.256", "bader_charge_e": 1.12, "moment_muB": -0.02}, {"element": "N", "depth_ang": 1.98, "moved_outwards_ang": 0.0, "moved_sideways_ang": 0.01, "neighbours_ang": "1 Ta at 2.119, 3 Ta at 2.223, 2 Ta at 2.253", "bader_charge_e": -1.6, "moment_muB": -0.01}, {"element": "Ta", "depth_ang": 2.41, "moved_outwards_ang": 0.0, "moved_sideways_ang": 0.01, "neighbours_ang": "2 N at 2.174, 4 N at 2.229", "bader_charge_e": 1.67, "moment_muB": -0.02}], "structure": {"cell_ang": [[2.936, 0.0, 0.0], [0.0, 5.846, 0.0], [0.0, 0.0, 28.4]], "atoms_ang": ["Ta 1.468 -2.220 6.356", "N 0.000 -0.770 7.160", "Ta 2.936 -4.432 7.460", "N 1.468 -2.966 8.339", "Ta 4.404 -6.628 8.763", "N 2.936 -5.171 9.596", "Ta 5.872 -8.851 10.006", "N 4.404 -7.401 10.856", "Ta 7.340 -11.055 11.269", "N 5.872 -9.609 12.104", "Ta 8.808 -13.269 12.523", "N 7.340 -11.820 13.359", "Ta 10.275 -15.480 13.777", "N 8.808 -14.032 14.613", "Ta 11.743 -17.692 15.032", "N 10.275 -16.243 15.868", "Ta 13.211 -19.903 16.286", "N 11.743 -18.456 17.097", "Ta 14.679 -22.105 17.555", "N 13.211 -20.676 18.405", "Ta 16.147 -24.348 18.770", "N 14.679 -22.911 19.537", "Ta 17.615 -26.517 20.161", "N 16.147 -25.099 20.767", "Ta 19.083 -28.848 21.279", "N 17.615 -27.887 22.052"]}}, "slab_in_the_wider_cell_r2SCAN": {"cell": "2.94 × 11.69 Å", "sort": "a reconstruction of the same cut", "work_function_eV": {"upper_face": 3.87, "lower_face": 4.22}, "moment_muB_per_cell": 1.54, "outermost_atoms_of_the_upper_face": [{"element": "N", "depth_ang": 0.0, "neighbours_ang": "2 Ta at 1.922, 1 Ta at 2.304, 1 N at 2.660", "bader_charge_e": -1.41, "moment_muB": 0.0}, {"element": "N", "depth_ang": 0.67, "neighbours_ang": "2 Ta at 2.092, 2 Ta at 2.248, 2 N at 2.693", "bader_charge_e": -1.6, "moment_muB": 0.0}, {"element": "Ta", "depth_ang": 0.77, "neighbours_ang": "2 N at 1.922, 1 N at 2.169, 2 N at 2.267", "bader_charge_e": 2.05, "moment_muB": 0.0}, {"element": "Ta", "depth_ang": 0.84, "neighbours_ang": "1 N at 1.896, 2 N at 2.092, 2 N at 2.203", "bader_charge_e": 2.17, "moment_muB": 0.0}, {"element": "N", "depth_ang": 1.18, "neighbours_ang": "2 Ta at 2.203, 3 Ta at 2.223", "bader_charge_e": -1.68, "moment_muB": 0.0}], "outermost_atoms_of_the_lower_face": [{"element": "Ta", "depth_ang": 0.0, "neighbours_ang": "1 N at 2.124, 2 N at 2.215", "bader_charge_e": 0.97, "moment_muB": 0.47}, {"element": "N", "depth_ang": 0.81, "neighbours_ang": "2 Ta at 2.173, 1 Ta at 2.202, 2 Ta at 2.215", "bader_charge_e": -1.62, "moment_muB": 0.01}, {"element": "Ta", "depth_ang": 1.11, "neighbours_ang": "1 N at 2.202, 2 N at 2.253, 1 N at 2.263", "bader_charge_e": 1.13, "moment_muB": -0.01}, {"element": "N", "depth_ang": 1.99, "neighbours_ang": "1 Ta at 2.124, 3 Ta at 2.221, 2 Ta at 2.253", "bader_charge_e": -1.6, "moment_muB": -0.01}, {"element": "Ta", "depth_ang": 2.41, "neighbours_ang": "2 N at 2.174, 4 N at 2.231", "bader_charge_e": 1.66, "moment_muB": -0.01}], "structure": {"cell_ang": [[2.936, 0.0, 0.0], [0.0, 11.692, 0.0], [0.0, 0.0, 28.4]], "atoms_ang": ["Ta 1.469 -2.216 6.353", "N 0.001 -0.766 7.159", "Ta 2.937 -4.431 7.460", "N 1.469 -2.965 8.340", "Ta 4.405 -6.625 8.762", "N 2.937 -5.169 9.600", "Ta 5.872 -8.849 10.003", "N 4.405 -7.399 10.860", "Ta 7.340 -11.054 11.267", "N 5.872 -9.609 12.104", "Ta 8.808 -13.269 12.523", "N 7.340 -11.820 13.359", "Ta 10.276 -15.480 13.777", "N 8.808 -14.032 14.613", "Ta 11.744 -17.692 15.032", "N 10.276 -16.243 15.868", "Ta 13.212 -19.903 16.286", "N 11.744 -18.462 17.115", "Ta 14.680 -22.090 17.534", "N 13.212 -20.678 18.438", "Ta 16.148 -24.361 18.756", "N 14.680 -22.964 19.375", "Ta 17.616 -26.532 20.155", "N 16.148 -25.027 20.877", "Ta 19.084 -28.800 21.284", "N 17.616 -27.831 22.058", "Ta 1.469 3.631 6.353", "N 0.001 5.081 7.159", "Ta 2.937 1.415 7.460", "N 1.469 2.881 8.339", "Ta 4.405 -0.780 8.762", "N 2.937 0.677 9.599", "Ta 5.872 -3.003 10.003", "N 4.405 -1.553 10.859", "Ta 7.340 -5.208 11.268", "N 5.872 -3.762 12.104", "Ta 8.808 -7.423 12.523", "N 7.340 -5.974 13.359", "Ta 10.276 -9.634 13.777", "N 8.808 -8.185 14.613", "Ta 11.744 -11.846 15.032", "N 10.276 -10.397 15.868", "Ta 13.212 -14.057 16.286", "N 11.744 -12.625 17.090", "Ta 14.680 -16.267 17.555", "N 13.212 -14.832 18.418", "Ta 16.148 -18.507 18.786", "N 14.680 -17.047 19.558", "Ta 17.616 -20.647 20.275", "N 16.148 -19.221 20.798", "Ta 17.616 -23.419 21.215", "N 16.148 -21.938 21.386"]}}, "notes_on_the_results": {"doubts": ["r²SCAN gave the host's atoms at the faces moments of up to 0.5 μB, though the crystal isn't a magnet. It tends to overstate metals' magnetism."]}, "run_times": ["r²SCAN relaxation of the crystal, in VASP (2 atoms): 229 s on 16 vCPUs (AMD EPYC).", "a search of cuts and their faces on the learned potential PET-MAD (26 atoms): 353 s on 16 vCPUs (AMD EPYC).", "r²SCAN relaxation of a slab, in VASP, 18 runs (26 to 52 atoms): 538 to 12,152 s each on 32 vCPUs (AMD EPYC, Intel Xeon).", "r²SCAN relaxation of a slab, from a shake, in VASP (26 atoms): 4,877 s on 32 vCPUs (AMD EPYC).", "r²SCAN single point of a slab, in VASP, 7 runs (26 to 52 atoms): 768 to 13,867 s each on 32 vCPUs (AMD EPYC).", "r²SCAN single point of the closed cell, in VASP (26 atoms): 1,530 s on 32 vCPUs (AMD EPYC).", "r²SCAN single point of a partly opened cut, in VASP, 11 runs (26 atoms): 1,140 to 4,560 s each on 32 vCPUs (AMD EPYC, Intel Xeon).", "PBEsol relaxation of the crystal, in VASP (2 atoms): 56 s on 16 vCPUs (AMD EPYC).", "PBEsol single point of the closed cell, in VASP (26 atoms): 776 s on 32 vCPUs (Intel Xeon).", "PBEsol single point of a slab, in VASP, 4 runs (26 to 52 atoms): 2,106 to 7,033 s each on 32 vCPUs (AMD EPYC, Intel Xeon).", "PBEsol single point of a partly opened cut, in VASP (26 atoms): 816 s on 32 vCPUs (AMD EPYC).", "RPBE relaxation of the crystal, in VASP (2 atoms): 53 s on 16 vCPUs (AMD EPYC).", "RPBE single point of the closed cell, in VASP (26 atoms): 607 s on 32 vCPUs (AMD EPYC).", "RPBE single point of a slab, in VASP, 4 runs (26 to 52 atoms): 2,043 to 7,431 s each on 32 vCPUs (AMD EPYC, Intel Xeon).", "RPBE single point of a partly opened cut, in VASP (26 atoms): 595 s on 32 vCPUs (AMD EPYC).", "r²SCAN+rVV10 single point of the closed cell, in VASP (26 atoms): 810 s on 32 vCPUs (Intel Xeon).", "r²SCAN+rVV10 single point of a slab, in VASP, 4 runs (26 to 52 atoms): 2,792 to 8,959 s each on 32 vCPUs (AMD EPYC, Intel Xeon).", "r²SCAN+rVV10 single point of a partly opened cut, in VASP (26 atoms): 1,480 s on 32 vCPUs (AMD EPYC).", "a search of faces in a wider cell on the learned potential PET-MAD, 6 runs (52 atoms): 704 to 1,580 s each on 16 vCPUs (AMD EPYC).", "r²SCAN phonons and stiffness of the unstrained crystal, in VASP (32 atoms): 5,324 s on 32 vCPUs (AMD EPYC)."]}